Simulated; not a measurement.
{"formula": "Bi3(TeO6)(BO3)", "space_group": "P6_3", "property": "the gap and the moments in a hybrid functional", "method": {"name": "a hybrid functional, starting from the crystal as relaxed in r²SCAN", "program": "dft", "settings": {"hybrid": "r2SCANh"}, "run_in": "r²SCANh", "as_run": ["The DFT code calculated the crystal as relaxed in r²SCAN, with no atom moved, in r²SCANh, which has 10% exact exchange at every range, with the rest of exchange and correlation from r²SCAN."], "in_general": "Bands and any moments are made self-consistent in the hybrid from the ground state's magnetic order, with atoms held and without spin–orbit coupling. The less a crystal screens, the more exact exchange it needs. In our tests against 125 nonmagnetic solids' measured gaps, HSE06 was mostly nearer where PBE0 gave under 5 eV, which averaged 0.5 too wide. PBE0 was nearer above. Beyond 6.5 eV both fell short. The DFT code gives the levels and the moments, and our own scripts find the band edges among them.", "caveats": ["Spin–orbit coupling, which is left out, may narrow this gap. In our tests on 266 insulators with bismuth, pooled over methods from PBE and r²SCAN to hybrids and G₀W₀, it took 0.45 eV off the gap in the median, and up to 1.7."]}, "notes": ["The DFT code calculated the crystal as relaxed in r²SCAN, with no atom moved, in r²SCANh, which has 10% exact exchange at every range, with the rest of exchange and correlation from r²SCAN."], "structure": {"cell": {"a": 8.798, "c": 5.87}, "sites": [["Bi", "6c", 0.0491, 0.3466, 0], ["B", "2a", 0, 0, 0.1851], ["Te", "2b", "1/3", "2/3", 0.5275], ["O", "6c", 0.079, 0.1799, 0.6798], ["O", "6c", 0.1249, 0.5842, 0.7161], ["O", "6c", 0.2141, 0.7538, 0.3395]], "relaxed_in": "r²SCAN", "starting_structure": "a measured one from the Crystallography Open Database"}, "values": {"band_gap_by_r²SCANh_in_eV": 4.01}, "notes_on_the_results": {"notes": ["Band gap (r²SCANh): 4.01 eV, indirect, from a point near k = (0, 0, 0.16) to Γ. At their nearest, the two edges' k-points lie 0.17 Å⁻¹ apart. The least direct gap is 4.11 eV, at a point near k = (0, 0, 0.1). Spin–orbit coupling, which is left out, may narrow this gap. In our tests on 266 insulators with bismuth, pooled over methods from PBE and r²SCAN to hybrids and G₀W₀, it took 0.45 eV off the gap in the median, and up to 1.7. r²SCAN's own gap is 3.33 eV, and its least direct gap is 3.43 eV. Here k is in the reciprocal axes of the conventional cell."]}, "run_times": {"this_calculation": ["r²SCANh single point with band energies (28 atoms, 36 k-points, bands at 6 k-points): 2.2 min on 16 vCPUs (AMD EPYC)."]}}